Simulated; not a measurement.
{"subject": "Diffusion of one Al adatom at a B step (with a triangular microfacet), with Mg in every second site of its edge, of Al(111)", "series": ["Al adatoms at a B step (with a triangular microfacet) of Al(111), with a solute in its edge, in which the solute changes"], "substrate": "The cell has Al₉₄Mg₂ and one adatom, in 11.28 × 13.23 Å at 90°, and is 25.3 Å high. It was cut from the fcc crystal (a = 3.990 Å in r²SCAN+rVV10), with close-packed rows along x, and its lowest 48 atoms are held. The slab is the vicinal (3 3 2) face, whose straight steps have no kinks and lie only five or six rows apart. The added element's arrangement is a chosen model, and wasn't compared with others, such as mixed, clustered or misfitted ones. The clean slab was relaxed in each semilocal method, also from one random shake, which found nothing lower by over 0.02 eV. No other reconstruction was tried, whatever the real face does.", "method": {"r²SCAN+rVV10": "Plane-wave PAW in the DFT code, with a cutoff of 450 eV (the middle of a smooth one), 3 × 3 k-points centred on Γ, Gaussian smearing of 0.15 eV extrapolated to zero, and a dipole correction. Sites and saddles were run without spin, unless a test of each found a lower magnetic state. Each site and saddle is converged to 0.03 eV/Å on DFT's own forces, and each saddle's DFT curvature along its path is negative or nearly zero, unless a doubt says otherwise. Forces had an SCF tolerance of 1e-6 eV an atom, which is looser than the default. Each energy had the default, and the program's search for lower electronic states.", "PBEsol": "Converged in the same way at its own lattice constant (+0.6%), with a cutoff of 420 eV. Its points began at r²SCAN+rVV10's, and it had no search of its own for other sites or paths.", "RPBE": "Converged in the same way at its own lattice constant (+1.9%), with a cutoff of 420 eV. Its points began at r²SCAN+rVV10's, and it had no search of its own for other sites or paths.", "search": "The learned potential PET-MAD-S v1.6.0, corrected to this case's 35 r²SCAN+rVV10 points, proposed the structures. From 24 unlike places it found 5 sites and traced 6 paths between sites, and 3 exchanges with one surface atom, of which DFT followed the lowest if it came within about 0.6 eV of the hops. Every energy here is DFT's, but which sites a saddle joins, and the stability of each point in other directions, rest on that corrected potential.", "left_out": "The energies have no zero-point or thermal part, and no spin–orbit coupling. The cell is neutral, and the surface has no defects but those named."}, "known_errors": ["Against 5 measured barriers along steps, r²SCAN+rVV10's median error is 35% (0.27 eV), and against 10 measured Ehrlich–Schwoebel barriers it is 0.15 eV (120% of their mean size), with 0.68 eV the worst. PBEsol's are 39% and 136%, and RPBE's 30% and 98%. Always guessing the median measured value would err by 18% and 0.05 eV (44%), so both miss our marks. It was noticed afterwards that one measured descent probably counts from a trap at the step's brink. Counted so, r²SCAN+rVV10's median error falls to 0.10 eV (85%), which still misses. Real steps have kinks, at which descent can be easier. On flat faces, mostly of metals, r²SCAN+rVV10's barriers have a median error of 26% against 87 measurements, which misses our mark of 20%.", "Against 26 measured adsorption energies of metal atoms, nearly all on metals, r²SCAN+rVV10's median error is 26% (0.53 eV; always guessing the measured median gives 15%), and it binds too strongly in 21. That misses our mark of 10%.", "A harder search from other starts, begun on another potential, was made for 7 random cases of this sort (1 slower one had not ended, and may do worse). It changed none of 27 barriers by over 0.03 eV, and 1 more had a value in only one of the searches. Rearranged structures are only met by chance, and it met one over 0.1 eV below the usual search's lowest in none of those cases.", "In 4 random cases at steps, one more layer with a finer k-mesh and more vacuum changed barriers by a mean of 0.02 eV (4% of their mean size) and at most 0.05 eV, and adsorption energies by a mean of 0.01 eV (1% or less of their mean size) and at most 0.01 eV. It changed one case's Ehrlich–Schwoebel barriers by more, from +0.09 to -0.06 eV by a hop, and from -0.07 to -0.16 by exchange. Wider terraces weren't tried. "], "meanings": "An adsorption energy is from the clean slab and the free atom, and is negative where the atom binds. The terrace's hop runs along the step, between the first and second rows behind the edge's own. A barrier for descending counts from the lowest site at the brink, or from the terrace's if the brink has none. An Ehrlich–Schwoebel barrier is the descent's saddle less that of the terrace's hop. In an exchange the adatom takes the place of an atom of the edge, and pushes it out to the step's foot. Exchange on the terrace and along the foot isn't covered, though on some (100) faces it is the terrace's easier move.", "energies_eV": {"barrier for hopping on the terrace": {"r²SCAN+rVV10": 0.081, "PBEsol": 0.076, "RPBE": 0.078}, "barrier for hopping along the step's foot": {"r²SCAN+rVV10": 0.542, "PBEsol": 0.488, "RPBE": 0.464}, "barrier for descending by a hop": {"r²SCAN+rVV10": 0.788, "PBEsol": 0.746, "RPBE": 0.621}, "barrier for descending by exchange": {"r²SCAN+rVV10": 0.026, "PBEsol": 0.01, "RPBE": 0.017}, "energy at the step's foot, from the terrace": {"RPBE": -0.498}, "adsorption energy at the step's foot": {"r²SCAN+rVV10": -3.33, "PBEsol": -3.425, "RPBE": -2.82}}, "agreement_between_methods": ["The barrier for hopping along the step's foot spans 0.078 eV among these 3 methods, or 16% of their mean size.", "The adsorption energy at the step's foot spans 0.605 eV among these 3 methods, or 19% of their mean size.", "Of descent by a hop and descent by exchange, descent by exchange is lower in r²SCAN+rVV10, PBEsol and RPBE.", "They agree on the sign of each energy that more than one of them gives."], "rates_per_second": {"about": "At 25, 100, 250 and 400 °C, for crossing one copy of that saddle from the site that its barrier counts from, by transition-state theory with no tunnelling or recrossing. Every method takes r²SCAN+rVV10's prefactors, which treat the adatom alone, on a held slab, as a quantum harmonic oscillator. The prefactors haven't been checked against measurements, and an error of 0.1 eV in a barrier changes a rate 49-fold at 25 °C and 5.6-fold at 400 °C.", "hopping on the terrace": {"prefactor": "2.3e12, 2.3e12, 2.3e12, 2.3e12 (from vibrations of 1.9, 5.4 and 6.6 THz at the site, and 4.7 and 6.3 THz across the saddle)", "note": "The barrier is under 3 kT from 25 °C in PBEsol, and from 100 °C in r²SCAN+rVV10 and RPBE. The motion is then no longer by separate hops, and the rate is only a scale.", "r²SCAN+rVV10": "9.9e10, 1.9e11, 3.8e11, 5.7e11", "PBEsol": "1.2e11, 2.2e11, 4.3e11, 6.2e11", "RPBE": "1.1e11, 2.0e11, 4.1e11, 6.0e11", "fastest_over_slowest": "1.2, 1.2, 1.1, 1.1"}, "hopping along the step's foot": {"prefactor": "4.2e12, 4.1e12, 4.1e12, 4.1e12 (from vibrations of 4.4, 5.7 and 6.8 THz at the site, and 5.0 and 8.2 THz across the saddle)", "r²SCAN+rVV10": "2.9e3, 2.0e5, 2.5e7, 3.6e8", "PBEsol": "2.3e4, 1.1e6, 8.2e7, 9.2e8", "RPBE": "6.0e4, 2.2e6, 1.4e8, 1.4e9", "fastest_over_slowest": "21, 11, 5.6, 3.8"}, "descending by a hop": {"prefactor": "6.6e12, 6.6e12, 6.5e12, 6.5e12 (from vibrations of 3.7, 4.1 and 6.2 THz at the site, and 2.4 and 6.1 THz across the saddle)", "r²SCAN+rVV10": "3.2e-1, 1.5e2, 1.7e5, 8.2e6", "PBEsol": "1.6e0, 5.5e2, 4.2e5, 1.7e7", "RPBE": "2.1e2, 2.7e4, 6.8e6, 1.5e8", "fastest_over_slowest": "6.7e2, 1.8e2, 41, 18"}, "descending by exchange": {"prefactor": "2.3e12, 2.3e12, 2.3e12, 2.3e12 (assumed to be that for hopping on the terrace, so these rates may be tenfold off or more)", "note": "The barrier is under 3 kT from 25 °C in r²SCAN+rVV10, PBEsol and RPBE. The motion is then no longer by separate hops, and the rate is only a scale.", "r²SCAN+rVV10": "8.5e11, 1.0e12, 1.3e12, 1.5e12", "PBEsol": "1.6e12, 1.7e12, 1.8e12, 1.9e12", "RPBE": "1.2e12, 1.4e12, 1.6e12, 1.7e12", "fastest_over_slowest": "1.9, 1.6, 1.4, 1.3"}}, "sites_and_saddles_in_r²SCAN+rVV10": {"terrace site": {"nearest_neighbours_A": "2 Al at 2.60, 1 Al at 2.90, 1 Al at 3.05", "distance_beyond_the_edge's_row_A": -4.68, "height_over_the_edge's_row_A": 2.0, "most_displaced_atom_of_the_slab": "Al, by 0.19 Å", "adatom's_Hirshfeld_moment_muB": 0.0, "change_in_the_work_function_eV": 0.09, "atoms_around_the_adatom_A": "Al 0.00 0.00 0.00; Al -1.58 0.25 -2.05; Al 1.60 0.27 -2.04; Al -0.01 2.51 -1.45; Al 0.02 -2.04 -2.27; Al -2.86 2.66 -1.56; Al 2.89 2.65 -1.57"}, "saddle on the terrace": {"energy_over_the_terrace_site_eV": 0.081, "nearest_neighbours_A": "1 Al at 2.63, 1 Al at 2.64, 1 Al at 2.83", "distance_beyond_the_edge's_row_A": -3.32, "height_over_the_edge's_row_A": 2.07, "most_displaced_atom_of_the_slab": "Al, by 0.17 Å", "adatom's_Hirshfeld_moment_muB": 0.0, "change_in_the_work_function_eV": 0.12, "adatom's_rough_share_of_the_motion_along_the_path": 0.75, "atoms_around_the_adatom_A": "Al 0.00 0.00 0.00; Al 1.10 1.42 -1.93; Al -0.47 -1.15 -2.33; Al -1.80 1.25 -1.78; Al 2.35 -1.03 -2.17; Mg -0.39 3.78 -1.18; Al -3.28 -1.07 -2.28"}, "site at the brink": {"energy_over_the_terrace_site_eV": 0.04, "nearest_neighbours_A": "1 Al at 2.64, 2 Al at 2.71", "distance_beyond_the_edge's_row_A": -1.26, "height_over_the_edge's_row_A": 2.03, "most_displaced_atom_of_the_slab": "Al, by 0.26 Å", "adatom's_Hirshfeld_moment_muB": 0.0, "change_in_the_work_function_eV": 0.14, "atoms_around_the_adatom_A": "Al 0.00 0.00 0.00; Al 0.00 1.82 -1.91; Al 1.44 -0.76 -2.16; Al -1.45 -0.76 -2.16; Mg 2.80 1.72 -1.48; Mg -2.81 1.72 -1.48; Al 0.00 -3.12 -2.59"}, "saddle of the descent by a hop": {"energy_over_the_terrace_site_eV": 0.828, "nearest_neighbours_A": "1 Al at 2.62, 1 Mg at 2.99", "distance_beyond_the_edge's_row_A": 1.05, "height_over_the_edge's_row_A": 2.17, "most_displaced_atom_of_the_slab": "Al, by 0.14 Å", "adatom's_Hirshfeld_moment_muB": 0.0, "change_in_the_work_function_eV": 0.12, "adatom's_rough_share_of_the_motion_along_the_path": 0.97, "atoms_around_the_adatom_A": "Al 0.00 0.00 0.00; Al 0.67 -0.64 -2.45; Mg -2.20 -0.45 -1.97; Mg 3.44 -0.47 -2.03; Al -0.78 -2.98 -2.70; Al -0.78 0.76 -4.35"}, "saddle of the descent by exchange": {"energy_over_the_terrace_site_eV": 0.066, "nearest_neighbours_A": "1 Al at 2.61, 2 Al at 2.68", "distance_beyond_the_edge's_row_A": -1.04, "height_over_the_edge's_row_A": 1.83, "most_displaced_atom_of_the_slab": "Al, by 0.59 Å", "adatom's_Hirshfeld_moment_muB": 0.0, "change_in_the_work_function_eV": 0.12, "adatom's_rough_share_of_the_motion_along_the_path": 0.26, "atoms_around_the_adatom_A": "Al 0.00 0.00 0.00; Al 0.00 1.91 -1.78; Al -1.44 -1.03 -2.01; Al 1.44 -1.03 -2.01; Mg -2.77 1.46 -1.34; Mg 2.77 1.46 -1.34; Al 0.00 0.34 -4.13; Al 0.00 -3.39 -2.46"}, "site at the step's foot": {"nearest_neighbours_A": "1 Al at 2.63, 1 Al at 2.72, 1 Al at 2.75, 1 Al at 2.76, 1 Mg at 2.87", "distance_beyond_the_edge's_row_A": 2.55, "height_over_the_edge's_row_A": -0.15, "most_displaced_atom_of_the_slab": "Al, by 0.14 Å", "adatom's_Hirshfeld_moment_muB": 0.0, "change_in_the_work_function_eV": 0.07, "atoms_around_the_adatom_A": "Al 0.00 0.00 0.00; Al -1.27 1.28 -1.91; Al 0.22 -1.18 -2.44; Al 1.63 1.22 -1.84; Al -1.19 -2.48 -0.30; Mg 1.67 -2.34 -0.01; Al -2.62 -1.13 -2.34; Al 0.20 3.65 -1.54; Al 3.06 -1.14 -2.35"}, "saddle along the step's foot": {"energy_over_the_terrace_site_eV": -0.053, "nearest_neighbours_A": "1 Al at 2.53, 1 Mg at 2.67, 2 Al at 2.85", "distance_beyond_the_edge's_row_A": 2.47, "height_over_the_edge's_row_A": -0.18, "most_displaced_atom_of_the_slab": "Mg, by 0.43 Å", "adatom's_Hirshfeld_moment_muB": 0.0, "change_in_the_work_function_eV": 0.03, "adatom's_rough_share_of_the_motion_along_the_path": 0.87, "atoms_around_the_adatom_A": "Al 0.00 0.00 0.00; Al 0.00 1.46 -2.06; Mg 0.00 -2.66 0.27; Al 1.40 -1.10 -2.23; Al -1.40 -1.10 -2.23; Al 2.82 1.31 -1.89; Al -2.82 1.31 -1.89; Al 2.82 -2.49 -0.22; Al -2.82 -2.50 -0.22"}}, "clean_surface": {"work_function_eV": {"r²SCAN+rVV10": 3.93, "PBEsol": 3.91, "RPBE": 3.79}}, "free_atom": {"moment_muB": {"r²SCAN+rVV10": 1.0, "PBEsol": 1.0, "RPBE": 1.0}}, "run_times": ["r²SCAN+rVV10 relaxation of a bulk metal in the DFT code (1 atoms): 7 s on 8 vCPUs (AMD EPYC).", "r²SCAN+rVV10 relaxation of a clean slab (96 atoms): 149 s on 16 vCPUs (AMD EPYC).", "search for sites and paths on the learned potential PET-MAD-S v1.6.0 (97 atoms): 477 s on 8 vCPUs (Intel Xeon).", "r²SCAN+rVV10 single points that steer the search in the DFT code, 6 runs (97 atoms): 25 to 440 s each on 16 vCPUs (AMD EPYC, AMD EPYC 9755, Intel Xeon).", "search for sites and paths on the learned potential PET-MAD-S v1.6.0, corrected to the DFT points so far, 4 runs (97 atoms): 386 to 975 s each on 8 vCPUs (AMD EPYC, Intel Xeon).", "r²SCAN+rVV10 points that settle a minimum, and its search for lower states, in the DFT code, 4 runs (97 atoms): 242 to 358 s each on 16 vCPUs (AMD EPYC, Intel Xeon).", "r²SCAN+rVV10 points that settle a saddle, and its search for lower states, in the DFT code, 5 runs (97 atoms): 198 to 346 s each on 16 vCPUs (AMD EPYC, Intel Xeon).", "r²SCAN+rVV10 single point of a clean slab, with the search for lower states, in the DFT code (96 atoms): 219 s on 16 vCPUs (Intel Xeon).", "r²SCAN+rVV10 states of a free atom in the DFT code (1 atoms): 222 s on 8 vCPUs (AMD EPYC).", "r²SCAN+rVV10 single points for the adatom's vibrations in the DFT code, 6 runs (97 atoms): 92 to 431 s each on 16 vCPUs (AMD EPYC, AMD EPYC 9755, Intel Xeon).", "PBEsol relaxation of a bulk metal in the DFT code (1 atoms): 5 s on 8 vCPUs (AMD EPYC).", "PBEsol relaxation of a clean slab, 2 runs (96 atoms): 31 to 102 s each on 16 vCPUs (AMD EPYC, Intel Xeon).", "PBEsol single point of a clean slab, with the search for lower states, in the DFT code (96 atoms): 190 s on 16 vCPUs (Intel Xeon 6975P-C).", "PBEsol states of a free atom in the DFT code (1 atoms): 65 s on 8 vCPUs (AMD EPYC).", "PBEsol points that settle a minimum, and its search for lower states, in the DFT code, 3 runs (97 atoms): 112 to 195 s each on 16 vCPUs (AMD EPYC, Intel Xeon).", "PBEsol points that settle a saddle, and its search for lower states, in the DFT code, 5 runs (97 atoms): 119 to 197 s each on 16 vCPUs (AMD EPYC, Intel Xeon).", "RPBE relaxation of a bulk metal in the DFT code (1 atoms): 6 s on 8 vCPUs (AMD EPYC).", "RPBE relaxation of a clean slab, 2 runs (96 atoms): 29 to 181 s each on 16 vCPUs (AMD EPYC 9755, Intel Xeon 6975P-C).", "RPBE single point of a clean slab, with the search for lower states, in the DFT code (96 atoms): 519 s on 16 vCPUs (Intel Xeon Platinum 8259CL).", "RPBE states of a free atom in the DFT code (1 atoms): 41 s on 8 vCPUs (AMD EPYC).", "RPBE points that settle a minimum, and its search for lower states, in the DFT code, 3 runs (97 atoms): 100 to 132 s each on 16 vCPUs (AMD EPYC, Intel Xeon).", "RPBE points that settle a saddle, and its search for lower states, in the DFT code, 5 runs (97 atoms): 119 to 366 s each on 16 vCPUs (AMD EPYC, Intel Xeon)."]}